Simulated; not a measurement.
{"material": "Ti₂Ga₃ on diamond(110)", "family": "contacts to diamond", "design": {"semiconductor": "diamond", "face": "(110)", "contact": "Ti2Ga3", "termination": null}, "name": "Ti₂Ga₃ on diamond(110)", "semiconductor": "diamond", "semiconductor_face": "(110)", "contact": "Ti2Ga3", "contact_structure": "relaxed from COD 1522704", "contact_space_group": "P4/m", "spin": "none, so any magnetic order is left out", "terminating_element": null, "segregated_element": null, "method": "Periodic cells of alternating semiconductor and contact, each with two interfaces and its own orientation of the contact, which takes the strain. The learned potential PET-MAD chose each cell's endings and arrangement. Our DFT code then relaxed all but the semiconductor's middle in r²SCAN (PAW, 480 eV). A barrier joins r²SCAN's Fermi level to the bulk's HSE06 band edges through the electrostatic potential in that middle, with spin–orbit coupling in the valence edge. It and the interface energy are means of the cell's two interfaces. The interface energy is against the bulk semiconductor and the strained contact, whose strain energy is the learned potential's, at the chemical potentials given, which are in the middle of any range that is left free, and against the pure element for any added atoms. That with no reservoir has each cell at the potentials that favour it least, of those that the two crystals allow. A relaxation has settled once its forces are under 0.12 eV/Å and the next step promises under 0.03 eV, or once they are under 0.35 eV/Å and two steps have gained under 0.03 eV.", "check_against_measurements": {"summary": "This method failed its comparison with measurements on such contacts. Against published hole barriers of 38 contacts on bare or terminated diamond, it was 0.62 eV off (root mean square), and 0.31 eV too high on average. The difference between two contacts or terminations was 0.66 eV off, which ties with the 0.67 eV of predicting none. Compounds and interface energies are unchecked. That comparison came before terminated faces were made to keep their order, and a rerun of most of those cases was no better. The calculated gap is 5.30 eV, against a measured 5.47 (as quoted by Baumann and Nemanich, Journal of Applied Physics 83, 2072, 1998). So these values are this method's, and aren't known to be a real contact's.", "properties": {}}, "notes": ["every interface is clean and at 0 K; the search lets the outer 3 to 4 Å of each crystal mix, which for a reactive metal can take up most or all of the contact, as that may be only 11 Å thick", "the search is short and can miss the lowest arrangement, and the barriers have no image lowering or band bending", "the k-mesh is shifted to leave out the zone's centre, so states at a band's very edge aren't sampled; a negative barrier means that the Fermi level lies in the band, and its size is rough", "VASP supplied the band edges' small steps from the k-mesh to the true extrema, and the spin–orbit shift"], "electron_barrier_eV": 4.36, "hole_barrier_eV": 0.94, "hse06_band_gap_eV": 5.3, "interface_energy_J_per_m2": 3.71, "interface_energy_with_no_reservoir_J_per_m2": 4.04, "values_are": "means over the cells", "cells_without_a_result": 0, "barrier_standard_error_eV": 0.1, "barrier_standard_error_is": "from the 0.14 eV by which such a contact's cells usually scatter", "chemical_potentials_against_the_elements_eV": {"C": 0.0, "Ti": -0.64, "Ga": -0.43}, "cells": [{"contact_face": "(111)", "contact_strains_percent": [3.8, -1.2], "area_angstrom2": 53.8, "formula": "C180Ga26Ti21", "electron_barrier_eV": 4.34, "hole_barrier_eV": 0.96, "interface_energy_J_per_m2": 3.64, "rough_electron_barriers_at_the_semiconductors_upper_and_lower_faces_from_the_field_in_its_middle_eV": [4.39, 4.29], "k_mesh": [4, 4, 1], "largest_force_eV_per_angstrom": 0.301, "relaxation_settled": true, "thickest_mixed_layer_angstrom": 0.0, "contact_atoms": 47, "contact_atoms_over_3.6_angstrom_from_the_semiconductors": 29, "structure_from_the_learned_potential": {"lattice_angstrom": [[2.518, 7.121, 0.0], [-7.553, 0.0, 0.0], [-0.047, 2.201, 33.638]], "species": ["Ga", "Ti", "Ga", "Ga", "Ga", "Ga", "Ga", "Ti", "Ti", "Ti", "Ga", "Ti", "Ti", "C", "C", "C", "C", "C", "C", "C", "C", "C", "C", "C", "C", "C", "C", "C", "C", "C", "C", "C", "C", "C", "C", "C", "C", "C", "C", "C", "C", "C", "C", "C", "C", "C", "C", "C", "C", "C", "C", "C", "C", "C", "C", "C", "C", "C", "C", "C", "C", "C", "C", "C", "C", "C", "C", "C", "C", "C", "C", "C", "C", "C", "C", "C", "C", "C", "C", "C", "C", "C", "C", "C", "C", "C", "C", "C", "C", "C", "C", "C", "C", "C", "C", "C", "C", "C", "C", "C", "C", "C", "C", "C", "C", "C", "C", "C", "C", "C", "C", "C", "C", "C", "C", "C", "C", "C", "C", "C", "C", "C", "C", "C", "C", "C", "C", "C", "C", "C", "C", "C", "C", "C", "C", "C", "C", "C", "C", "C", "C", "C", "C", "C", "C", "C", "C", "C", "C", "C", "C", "C", "C", "C", "C", "C", "C", "C", "C", "C", "C", "C", "C", "C", "C", "C", "C", "C", "C", "C", "C", "C", "C", "C", "C", "C", "C", "C", "C", "C", "C", "C", "C", "C", "C", "C", "C", "C", "C", "C", "C", "C", "C", "Ti", "Ga", "Ga", "Ti", "Ti", "Ti", "Ga", "Ga", "Ga", "Ti", "Ga", "Ti", "Ga", "Ti", "Ga", "Ti", "Ga", "Ga", "Ga", "Ti", "Ga", "Ti", "Ga", "Ti", "Ga", "Ti", "Ga", "Ga", "Ga", "Ti", "Ga", "Ti", "Ga", "Ti"], "cartesian_positions_angstrom": [[-0.281, 5.388, -14.092], [-2.787, 4.392, -13.623], [-5.573, 3.805, -13.492], [-0.556, 2.531, -13.155], [-3.572, 1.69, -13.138], [0.905, 6.949, -12.608], [-3.372, 7.087, -12.658], [-4.867, 5.308, -11.322], [-5.224, 2.328, -11.264], [0.067, 4.425, -11.215], [-2.633, 3.957, -10.99], [-1.316, 6.963, -11.001], [-0.063, 1.037, -10.901], [-3.808, 1.78, -9.482], [1.26, 5.362, -9.487], [-0.004, 2.693, -9.456], [-2.532, 2.631, -9.454], [-5.032, 6.248, -9.461], [-0.022, 6.182, -9.448], [-3.761, 5.378, -9.437], [-1.268, 1.821, -9.42], [-1.256, 5.348, -9.418], [-2.502, 6.21, -9.406], [-6.297, 1.835, -9.4], [-5.036, 2.653, -9.343], [-2.527, 0.007, -8.211], [-3.79, 0.88, -8.206], [1.264, 4.45, -8.206], [-0.003, 3.577, -8.205], [-1.272, 4.434, -8.192], [-0.007, 0.019, -8.204], [-2.536, 3.557, -8.192], [-1.272, 0.894, -8.193], [-3.78, 4.46, -8.193], [-5.037, 0.002, -8.182], [-5.032, 3.579, -8.174], [-6.293, 0.884, -8.186], [-1.252, 5.346, -6.926], [-3.776, 1.779, -6.927], [0.009, 6.244, -6.934], [-5.039, 6.241, -6.93], [-2.517, 2.67, -6.93], [0.001, 2.673, -6.928], [1.261, 5.346, -6.94], [-2.514, 6.237, -6.914], [-6.294, 1.78, -6.926], [-3.776, 5.351, -6.924], [-1.26, 1.776, -6.924], [-5.037, 2.675, -6.914], [-3.778, 0.889, -5.658], [-7.545, 0.003, -5.658], [-5.039, -0.0, -5.652], [0.012, 3.564, -5.668], [-1.25, 4.45, -5.673], [-2.515, 0.002, -5.664], [-6.293, 0.9, -5.661], [-2.511, 3.562, -5.669], [-3.771, 4.453, -5.67], [1.27, 4.458, -5.67], [-1.252, 0.891, -5.664], [-5.028, 3.558, -5.659], [-2.514, 6.224, -4.398], [-5.031, 6.224, -4.407], [-3.767, 1.785, -4.4], [0.004, 2.675, -4.409], [-0.004, 6.229, -4.406], [-2.508, 2.673, -4.412], [-1.258, 5.335, -4.411], [-1.251, 1.781, -4.404], [-5.031, 2.668, -4.402], [-6.293, 1.784, -4.402], [1.259, 5.345, -4.405], [-3.774, 5.338, -4.41], [-2.518, 0.0, -3.147], [-1.259, 4.451, -3.147], [-2.518, 3.561, -3.147], [-3.777, 0.89, -3.147], [-7.553, 0.0, -3.147], [1.259, 4.451, -3.147], [0.0, 3.561, -3.147], [-1.259, 0.89, -3.147], [-5.036, 0.0, -3.147], [-3.777, 4.451, -3.147], [-5.036, 3.561, -3.147], [-6.294, 0.89, -3.147], [-1.259, 1.78, -1.888], [0.0, 6.231, -1.888], [-1.259, 5.341, -1.888], [-2.518, 2.67, -1.888], [-6.294, 1.78, -1.888], [-5.036, 6.231, -1.888], [1.259, 5.341, -1.888], [0.0, 2.67, -1.888], [-3.777, 1.78, -1.888], [-2.518, 6.231, -1.888], [-3.777, 5.341, -1.888], [-5.036, 2.67, -1.888], [0.0, 3.561, -0.629], [-1.259, 0.89, -0.629], [-2.518, 0.0, -0.629], [-1.259, 4.451, -0.629], [-5.036, 3.561, -0.629], [-6.294, 0.89, -0.629], [0.0, 0.0, -0.629], [1.259, 4.451, -0.629], [-2.518, 3.561, -0.629], [-3.777, 0.89, -0.629], [-5.036, 0.0, -0.629], [-3.777, 4.451, -0.629], [1.259, 5.341, 0.629], [0.0, 2.67, 0.629], [-1.259, 1.78, 0.629], [0.0, 6.231, 0.629], [-3.777, 5.341, 0.629], [-5.036, 2.67, 0.629], [-6.294, 1.78, 0.629], [-5.036, 6.231, 0.629], [-1.259, 5.341, 0.629], [-2.518, 2.67, 0.629], [-3.777, 1.78, 0.629], [-2.518, 6.231, 0.629], [-7.553, 0.0, 1.888], [1.259, 4.451, 1.888], [0.0, 3.561, 1.888], [-1.259, 0.89, 1.888], [-5.036, 0.0, 1.888], [-3.777, 4.451, 1.888], [-5.036, 3.561, 1.888], [-6.294, 0.89, 1.888], [-2.518, 0.0, 1.888], [-1.259, 4.451, 1.888], [-2.518, 3.561, 1.888], [-3.777, 0.89, 1.888], [-6.294, 1.78, 3.147], [-5.036, 6.231, 3.147], [1.259, 5.341, 3.147], [0.0, 2.67, 3.147], [-3.777, 1.78, 3.147], [-2.518, 6.231, 3.147], [-3.777, 5.341, 3.147], [-5.036, 2.67, 3.147], [-1.259, 1.78, 3.147], [0.0, 6.231, 3.147], [-1.259, 5.341, 3.147], [-2.518, 2.67, 3.147], [-2.51, 3.568, 4.403], [1.257, 4.45, 4.409], [-1.255, 0.89, 4.404], [-3.773, 4.449, 4.404], [-2.512, 0.003, 4.409], [-3.772, 0.89, 4.403], [-6.292, 0.888, 4.409], [-5.036, 3.567, 4.401], [-7.552, 0.002, 4.406], [-1.251, 4.453, 4.409], [0.003, 3.56, 4.403], [-2.514, 7.125, 4.406], [-2.517, 2.676, 5.659], [-3.77, 1.775, 5.656], [-1.26, 1.783, 5.656], [-6.292, 1.787, 5.66], [-5.026, 2.672, 5.654], [-3.774, 5.344, 5.661], [0.002, 6.231, 5.671], [1.26, 5.343, 5.669], [-1.254, 5.339, 5.671], [-5.034, 6.234, 5.667], [-0.002, 2.673, 5.663], [-2.514, 6.232, 5.676], [-3.771, 0.888, 6.917], [-2.516, 3.567, 6.929], [-1.262, 0.899, 6.918], [-5.028, 3.58, 6.921], [-5.03, 0.024, 6.941], [-2.511, 0.013, 6.932], [1.261, 4.44, 6.935], [0.006, 3.553, 6.935], [-3.768, 4.457, 6.934], [-6.301, 0.877, 6.933], [-1.253, 4.442, 6.946], [-0.011, 0.011, 6.935], [-3.792, 1.806, 8.118], [-5.052, 2.639, 8.126], [-1.254, 5.389, 8.154], [-3.769, 5.397, 8.14], [-6.28, 1.797, 8.153], [-2.538, 2.649, 8.169], [0.018, 6.203, 8.176], [0.003, 2.617, 8.167], [-5.049, 6.21, 8.172], [-1.27, 1.803, 8.176], [-2.507, 6.25, 8.224], [1.263, 5.336, 8.218], [1.146, 3.545, 9.63], [-1.571, 0.503, 9.674], [-2.811, 3.829, 9.761], [-4.825, 1.202, 9.816], [-4.039, 6.148, 10.053], [-1.009, 5.879, 10.132], [-0.99, 3.512, 11.434], [0.456, 1.479, 11.482], [-4.597, 3.093, 11.576], [-2.506, 1.1, 12.076], [-2.494, 6.965, 12.215], [-5.224, 6.322, 12.726], [-0.322, 5.475, 12.96], [-3.011, 4.431, 13.139], [-5.869, 3.801, 13.663], [-0.907, 2.73, 13.966], [-3.708, 1.981, 14.229], [-6.481, 1.067, 14.303], [-1.752, 0.206, 14.68], [-2.048, 6.52, 14.931], [-4.625, 5.468, 15.281], [0.172, 4.865, 15.702], [-2.604, 3.834, 15.904], [-5.407, 2.783, 16.142], [-0.52, 2.156, 16.532], [-3.12, 1.11, 16.839], [-5.934, 0.295, 17.144], [1.324, 6.561, 17.458], [-1.514, 5.715, 17.661], [-4.247, 4.887, 17.936], [0.683, 3.91, 18.292], [-2.031, 3.227, 18.561], [-4.785, 2.19, 18.716], [-0.012, 1.255, 19.042]]}, "structure_relaxed_in_r2scan": {"lattice_angstrom": [[2.518, 7.121, 0.0], [-7.553, 0.0, 0.0], [0.041, 2.283, 33.541]], "species": ["Ga", "Ti", "Ga", "Ga", "Ga", "Ga", "Ga", "Ti", "Ti", "Ti", "Ga", "Ti", "Ti", "C", "C", "C", "C", "C", "C", "C", "C", "C", "C", "C", "C", "C", "C", "C", "C", "C", "C", "C", "C", "C", "C", "C", "C", "C", "C", "C", "C", "C", "C", "C", "C", "C", "C", "C", "C", "C", "C", "C", "C", "C", "C", "C", "C", "C", "C", "C", "C", "C", "C", "C", "C", "C", "C", "C", "C", "C", "C", "C", "C", "C", "C", "C", "C", "C", "C", "C", "C", "C", "C", "C", "C", "C", "C", "C", "C", "C", "C", "C", "C", "C", "C", "C", "C", "C", "C", "C", "C", "C", "C", "C", "C", "C", "C", "C", "C", "C", "C", "C", "C", "C", "C", "C", "C", "C", "C", "C", "C", "C", "C", "C", "C", "C", "C", "C", "C", "C", "C", "C", "C", "C", "C", "C", "C", "C", "C", "C", "C", "C", "C", "C", "C", "C", "C", "C", "C", "C", "C", "C", "C", "C", "C", "C", "C", "C", "C", "C", "C", "C", "C", "C", "C", "C", "C", "C", "C", "C", "C", "C", "C", "C", "C", "C", "C", "C", "C", "C", "C", "C", "C", "C", "C", "C", "C", "C", "C", "C", "C", "C", "C", "Ti", "Ga", "Ga", "Ti", "Ti", "Ti", "Ga", "Ga", "Ga", "Ti", "Ga", "Ti", "Ga", "Ti", "Ga", "Ti", "Ga", "Ga", "Ga", "Ti", "Ga", "Ti", "Ga", "Ti", "Ga", "Ti", "Ga", "Ga", "Ga", "Ti", "Ga", "Ti", "Ga", "Ti"], "cartesian_positions_angstrom": [[-0.318, 5.45, -14.009], [-2.84, 4.427, -13.583], [-5.653, 3.815, -13.466], [-0.669, 2.513, -12.987], [-3.603, 1.699, -13.097], [0.893, 7.022, -12.536], [-3.406, 7.102, -12.654], [-4.776, 5.251, -11.291], [-5.286, 2.383, -11.275], [0.091, 4.532, -11.203], [-2.57, 3.865, -11.012], [-1.37, 7.023, -10.929], [-0.034, 0.94, -10.745], [-3.803, 1.785, -9.469], [1.268, 5.362, -9.455], [0.011, 2.697, -9.468], [-2.533, 2.636, -9.445], [-5.027, 6.222, -9.44], [-0.009, 6.18, -9.434], [-3.75, 5.363, -9.408], [-1.281, 1.837, -9.408], [-1.252, 5.349, -9.412], [-2.514, 6.2, -9.379], [-6.279, 1.838, -9.379], [-5.016, 2.67, -9.344], [-2.514, 0.018, -8.205], [-3.783, 0.876, -8.195], [1.26, 4.452, -8.205], [0.001, 3.572, -8.189], [-1.268, 4.422, -8.188], [0.004, 0.016, -8.193], [-2.529, 3.55, -8.187], [-1.26, 0.9, -8.194], [-3.775, 4.446, -8.183], [-5.033, 0.003, -8.174], [-5.035, 3.588, -8.171], [-6.283, 0.887, -8.18], [-1.26, 5.341, -6.924], [-3.773, 1.785, -6.93], [-0.0, 6.235, -6.932], [-5.039, 6.229, -6.933], [-2.518, 2.674, -6.916], [0.001, 2.662, -6.925], [1.254, 5.345, -6.931], [-2.518, 6.23, -6.913], [-6.288, 1.781, -6.914], [-3.776, 5.345, -6.922], [-1.265, 1.779, -6.916], [-5.031, 2.674, -6.913], [-3.778, 0.892, -5.668], [-7.55, -0.001, -5.67], [-5.032, 0.0, -5.66], [-0.007, 3.561, -5.664], [-1.264, 4.45, -5.663], [-2.521, 0.004, -5.665], [-6.292, 0.889, -5.66], [-2.524, 3.563, -5.655], [-3.781, 4.457, -5.662], [1.254, 4.448, -5.668], [-1.256, 0.886, -5.664], [-5.036, 3.563, -5.661], [-2.517, 6.232, -4.404], [-5.036, 6.233, -4.409], [-3.781, 1.782, -4.407], [-0.003, 2.667, -4.405], [0.003, 6.23, -4.408], [-2.521, 2.666, -4.401], [-1.257, 5.344, -4.405], [-1.262, 1.778, -4.406], [-5.04, 2.672, -4.403], [-6.296, 1.781, -4.405], [1.26, 5.341, -4.409], [-3.777, 5.344, -4.403], [-2.518, 0.0, -3.147], [-1.259, 4.451, -3.147], [-2.518, 3.561, -3.147], [-3.777, 0.89, -3.147], [-7.553, 0.0, -3.147], [1.259, 4.451, -3.147], [0.0, 3.561, -3.147], [-1.259, 0.89, -3.147], [-5.036, 0.0, -3.147], [-3.777, 4.451, -3.147], [-5.036, 3.561, -3.147], [-6.294, 0.89, -3.147], [-1.259, 1.78, -1.888], [0.0, 6.231, -1.888], [-1.259, 5.341, -1.888], [-2.518, 2.67, -1.888], [-6.294, 1.78, -1.888], [-5.036, 6.231, -1.888], [1.259, 5.341, -1.888], [0.0, 2.67, -1.888], [-3.777, 1.78, -1.888], [-2.518, 6.231, -1.888], [-3.777, 5.341, -1.888], [-5.036, 2.67, -1.888], [0.0, 3.561, -0.629], [-1.259, 0.89, -0.629], [-2.518, 0.0, -0.629], [-1.259, 4.451, -0.629], [-5.036, 3.561, -0.629], [-6.294, 0.89, -0.629], [0.0, 0.0, -0.629], [1.259, 4.451, -0.629], [-2.518, 3.561, -0.629], [-3.777, 0.89, -0.629], [-5.036, 0.0, -0.629], [-3.777, 4.451, -0.629], [1.259, 5.341, 0.629], [0.0, 2.67, 0.629], [-1.259, 1.78, 0.629], [0.0, 6.231, 0.629], [-3.777, 5.341, 0.629], [-5.036, 2.67, 0.629], [-6.294, 1.78, 0.629], [-5.036, 6.231, 0.629], [-1.259, 5.341, 0.629], [-2.518, 2.67, 0.629], [-3.777, 1.78, 0.629], [-2.518, 6.231, 0.629], [-7.553, 0.0, 1.888], [1.259, 4.451, 1.888], [0.0, 3.561, 1.888], [-1.259, 0.89, 1.888], [-5.036, 0.0, 1.888], [-3.777, 4.451, 1.888], [-5.036, 3.561, 1.888], [-6.294, 0.89, 1.888], [-2.518, 0.0, 1.888], [-1.259, 4.451, 1.888], [-2.518, 3.561, 1.888], [-3.777, 0.89, 1.888], [-6.294, 1.78, 3.147], [-5.036, 6.231, 3.147], [1.259, 5.341, 3.147], [0.0, 2.67, 3.147], [-3.777, 1.78, 3.147], [-2.518, 6.231, 3.147], [-3.777, 5.341, 3.147], [-5.036, 2.67, 3.147], [-1.259, 1.78, 3.147], [0.0, 6.231, 3.147], [-1.259, 5.341, 3.147], [-2.518, 2.67, 3.147], [-2.516, 3.561, 4.408], [1.253, 4.453, 4.407], [-1.263, 0.888, 4.405], [-3.777, 4.448, 4.408], [-2.525, 0.001, 4.405], [-3.784, 0.89, 4.401], [-6.294, 0.893, 4.413], [-5.04, 3.563, 4.406], [-7.553, 0.002, 4.408], [-1.258, 4.453, 4.409], [-0.003, 3.558, 4.405], [-2.523, 7.116, 4.413], [-2.52, 2.671, 5.663], [-3.778, 1.776, 5.656], [-1.259, 1.782, 5.659], [-6.295, 1.783, 5.672], [-5.031, 2.669, 5.665], [-3.784, 5.347, 5.668], [-0.004, 6.235, 5.67], [1.25, 5.344, 5.667], [-1.261, 5.344, 5.673], [-5.044, 6.232, 5.672], [-0.003, 2.667, 5.662], [-2.524, 6.229, 5.682], [-3.771, 0.879, 6.918], [-2.519, 3.574, 6.922], [-1.263, 0.898, 6.924], [-5.033, 3.584, 6.922], [-5.032, 0.021, 6.943], [-2.508, 0.01, 6.934], [1.258, 4.44, 6.923], [-0.003, 3.561, 6.925], [-3.772, 4.449, 6.935], [-6.305, 0.861, 6.939], [-1.259, 4.444, 6.948], [-0.009, -0.003, 6.951], [-3.781, 1.812, 8.091], [-5.053, 2.62, 8.122], [-1.26, 5.386, 8.162], [-3.749, 5.376, 8.168], [-6.289, 1.794, 8.135], [-2.544, 2.665, 8.152], [0.027, 6.196, 8.175], [-0.006, 2.618, 8.143], [-5.051, 6.175, 8.186], [-1.275, 1.824, 8.172], [-2.5, 6.252, 8.195], [1.263, 5.308, 8.195], [1.123, 3.576, 9.564], [-1.63, 0.542, 9.634], [-2.917, 3.916, 9.702], [-4.709, 1.286, 9.856], [-4.021, 6.397, 10.047], [-0.994, 5.956, 10.136], [-1.008, 3.601, 11.356], [0.462, 1.602, 11.518], [-4.633, 3.122, 11.598], [-2.518, 1.129, 12.022], [-2.501, 7.074, 12.212], [-5.217, 6.432, 12.758], [-0.345, 5.548, 12.924], [-3.034, 4.522, 13.08], [-5.893, 3.885, 13.622], [-0.91, 2.795, 13.924], [-3.703, 2.063, 14.205], [-6.477, 1.182, 14.311], [-1.782, 0.301, 14.645], [-2.062, 6.628, 14.894], [-4.625, 5.532, 15.257], [0.161, 4.938, 15.668], [-2.601, 3.921, 15.861], [-5.389, 2.892, 16.124], [-0.505, 2.252, 16.487], [-3.079, 1.208, 16.808], [-5.906, 0.394, 17.095], [1.313, 6.617, 17.434], [-1.504, 5.828, 17.612], [-4.246, 4.999, 17.921], [0.706, 4.015, 18.321], [-1.974, 3.366, 18.509], [-4.739, 2.29, 18.671], [0.024, 1.352, 18.968]]}}, {"contact_face": "(111)", "contact_strains_percent": [3.8, -1.2], "area_angstrom2": 53.8, "formula": "C168Ga25Ti20", "electron_barrier_eV": 4.38, "hole_barrier_eV": 0.91, "interface_energy_J_per_m2": 3.77, "k_mesh": [4, 4, 1], "largest_force_eV_per_angstrom": 0.261, "relaxation_settled": true, "thickest_mixed_layer_angstrom": 0.0, "contact_atoms": 45, "contact_atoms_over_3.6_angstrom_from_the_semiconductors": 28, "structure_from_the_learned_potential": {"lattice_angstrom": [[-2.518, 7.121, 0.0], [-7.553, 0.0, 0.0], [-1.621, -1.402, 31.662]], "species": ["Ga", "Ti", "Ga", "Ti", "Ga", "Ga", "Ga", "Ga", "Ti", "Ti", "Ti", "Ti", "Ga", "C", "C", "C", "C", "C", "C", "C", "C", "C", "C", "C", "C", "C", "C", "C", "C", "C", "C", "C", "C", "C", "C", "C", "C", "C", "C", "C", "C", "C", "C", "C", "C", "C", "C", "C", "C", "C", "C", "C", "C", "C", "C", "C", "C", "C", "C", "C", "C", "C", "C", "C", "C", "C", "C", "C", "C", "C", "C", "C", "C", "C", "C", "C", "C", "C", "C", "C", "C", "C", "C", "C", "C", "C", "C", "C", "C", "C", "C", "C", "C", "C", "C", "C", "C", "C", "C", "C", "C", "C", "C", "C", "C", "C", "C", "C", "C", "C", "C", "C", "C", "C", "C", "C", "C", "C", "C", "C", "C", "C", "C", "C", "C", "C", "C", "C", "C", "C", "C", "C", "C", "C", "C", "C", "C", "C", "C", "C", "C", "C", "C", "C", "C", "C", "C", "C", "C", "C", "C", "C", "C", "C", "C", "C", "C", "C", "C", "C", "C", "C", "C", "C", "C", "C", "C", "C", "C", "C", "C", "C", "C", "C", "C", "C", "C", "C", "C", "C", "C", "Ga", "Ti", "Ti", "Ti", "Ti", "Ga", "Ga", "Ga", "Ga", "Ti", "Ga", "Ti", "Ga", "Ti", "Ga", "Ti", "Ga", "Ga", "Ga", "Ti", "Ga", "Ti", "Ga", "Ti", "Ga", "Ti", "Ga", "Ga", "Ga", "Ti", "Ga", "Ti"], "cartesian_positions_angstrom": [[-7.042, 5.963, -12.822], [-5.353, 3.754, -12.598], [-3.871, 1.364, -12.07], [-4.301, 6.617, -12.021], [-1.138, 2.092, -11.814], [-2.912, 4.038, -11.602], [-9.107, 6.16, -11.315], [-5.305, 2.645, -10.028], [-8.003, 4.03, -9.975], [-6.577, 6.561, -9.916], [-7.421, 1.009, -9.891], [-2.555, 1.808, -9.707], [-3.894, 5.813, -9.622], [-2.477, 3.577, -8.246], [-6.324, 4.436, -8.235], [-5.026, 3.607, -8.214], [-3.752, 4.431, -8.187], [-3.783, 0.845, -8.162], [-2.542, 0.017, -8.145], [-5.036, 0.014, -8.145], [-1.265, 0.879, -8.148], [-6.288, 0.855, -8.137], [-8.79, 4.401, -8.116], [-0.019, 0.026, -8.108], [-7.539, 3.562, -8.092], [-5.029, 2.679, -6.955], [-6.295, 5.339, -6.947], [-3.775, 1.803, -6.943], [-8.796, 5.347, -6.927], [-2.504, 2.662, -6.939], [-6.281, 1.787, -6.928], [-2.516, 6.205, -6.927], [-5.034, 6.213, -6.927], [-7.543, 6.219, -6.925], [-1.256, 1.785, -6.912], [-3.774, 5.329, -6.912], [-7.542, 2.644, -6.905], [-5.04, 3.56, -5.67], [-1.26, 0.888, -5.653], [-3.775, 0.897, -5.667], [-8.816, 4.445, -5.656], [-3.776, 4.438, -5.66], [-5.03, 0.002, -5.663], [-6.298, 4.443, -5.672], [-7.552, -0.0, -5.665], [-6.29, 0.889, -5.664], [-2.52, 0.002, -5.661], [-2.519, 3.555, -5.668], [-7.551, 3.555, -5.655], [-5.034, 2.666, -4.406], [-7.546, 6.23, -4.403], [-2.518, 6.232, -4.406], [-5.038, 6.232, -4.404], [-3.772, 1.783, -4.405], [-3.778, 5.341, -4.404], [-1.253, 1.78, -4.396], [-2.511, 2.665, -4.404], [-8.809, 5.343, -4.403], [-7.546, 2.668, -4.398], [-6.289, 1.774, -4.404], [-6.29, 5.337, -4.41], [-7.553, 3.561, -3.147], [-1.259, 0.89, -3.147], [-5.036, 0.0, -3.147], [-8.812, 4.451, -3.147], [-5.036, 3.561, -3.147], [-6.294, 0.89, -3.147], [-2.518, 0.0, -3.147], [-6.294, 4.451, -3.147], [-2.518, 3.561, -3.147], [-3.777, 0.89, -3.147], [0.0, 0.0, -3.147], [-3.777, 4.451, -3.147], [-6.294, 5.341, -1.888], [-7.553, 2.67, -1.888], [-3.777, 1.78, -1.888], [-7.553, 6.231, -1.888], [-3.777, 5.341, -1.888], [-5.036, 2.67, -1.888], [-1.259, 1.78, -1.888], [-5.036, 6.231, -1.888], [-8.812, 5.341, -1.888], [-2.518, 2.67, -1.888], [-6.294, 1.78, -1.888], [-2.518, 6.231, -1.888], [-2.518, 0.0, -0.629], [-6.294, 4.451, -0.629], [-2.518, 3.561, -0.629], [-3.777, 0.89, -0.629], [-7.553, 0.0, -0.629], [-3.777, 4.451, -0.629], [-7.553, 3.561, -0.629], [-1.259, 0.89, -0.629], [-5.036, 0.0, -0.629], [-8.812, 4.451, -0.629], [-5.036, 3.561, -0.629], [-6.294, 0.89, -0.629], [-1.259, 1.78, 0.629], [-5.036, 6.231, 0.629], [-8.812, 5.341, 0.629], [-2.518, 2.67, 0.629], [-6.294, 1.78, 0.629], [-2.518, 6.231, 0.629], [-6.294, 5.341, 0.629], [-7.553, 2.67, 0.629], [-3.777, 1.78, 0.629], [-7.553, 6.231, 0.629], [-3.777, 5.341, 0.629], [-5.036, 2.67, 0.629], [-7.553, 3.561, 1.888], [-1.259, 0.89, 1.888], [-5.036, 0.0, 1.888], [-8.812, 4.451, 1.888], [-5.036, 3.561, 1.888], [-6.294, 0.89, 1.888], [-2.518, 0.0, 1.888], [-6.294, 4.451, 1.888], [-2.518, 3.561, 1.888], [-3.777, 0.89, 1.888], [0.0, 0.0, 1.888], [-3.777, 4.451, 1.888], [-6.294, 5.341, 3.147], [-7.553, 2.67, 3.147], [-3.777, 1.78, 3.147], [-7.553, 6.231, 3.147], [-3.777, 5.341, 3.147], [-5.036, 2.67, 3.147], [-1.259, 1.78, 3.147], [-5.036, 6.231, 3.147], [-8.812, 5.341, 3.147], [-2.518, 2.67, 3.147], [-6.294, 1.78, 3.147], [-2.518, 6.231, 3.147], [-5.038, 3.556, 4.409], [-8.809, 4.454, 4.399], [-6.294, 0.89, 4.405], [0.004, -0.005, 4.402], [-5.035, 0.005, 4.4], [-1.254, 0.886, 4.403], [-2.518, -0.001, 4.404], [-6.293, 4.454, 4.409], [-2.512, 3.556, 4.41], [-7.552, 3.565, 4.398], [-3.778, 4.441, 4.402], [-3.776, 0.89, 4.406], [-2.519, 6.222, 5.659], [-2.518, 2.669, 5.664], [-5.037, 2.67, 5.668], [-7.549, 6.231, 5.654], [-1.257, 1.773, 5.666], [-6.288, 5.347, 5.666], [-5.027, 6.232, 5.658], [-8.806, 5.34, 5.658], [-6.3, 1.783, 5.666], [-3.779, 5.336, 5.668], [-3.779, 1.786, 5.67], [-7.558, 2.67, 5.665], [-2.524, 3.576, 6.924], [-2.511, 7.103, 6.918], [-8.804, 4.433, 6.913], [-2.516, 0.004, 6.921], [-6.303, 0.88, 6.926], [-1.252, 0.863, 6.936], [-5.037, 3.568, 6.944], [-6.287, 4.441, 6.932], [-5.037, 0.019, 6.929], [-3.771, 0.88, 6.939], [-7.549, 3.567, 6.939], [-3.779, 4.45, 6.963], [-2.517, 2.632, 8.078], [-1.271, 1.821, 8.113], [-5.034, 2.625, 8.124], [-7.529, 6.185, 8.13], [-6.282, 5.395, 8.144], [-8.783, 5.33, 8.144], [-5.039, 6.234, 8.145], [-6.308, 1.8, 8.169], [-2.494, 6.182, 8.172], [-3.758, 1.788, 8.222], [-7.583, 2.65, 8.224], [-3.784, 5.398, 8.236], [-6.795, 0.171, 9.594], [-7.504, 4.503, 9.701], [-6.088, 6.901, 9.858], [-2.029, 2.349, 9.965], [-5.166, 2.048, 10.022], [-4.22, 4.517, 10.171], [-1.132, 0.174, 11.287], [-1.896, 4.739, 11.444], [-7.38, 2.524, 11.681], [-5.884, 0.118, 12.014], [-6.428, 5.287, 12.114], [-4.911, 3.032, 12.638], [-3.242, 0.742, 12.703], [-3.803, 5.544, 13.177], [-2.268, 3.131, 13.493], [-0.48, 0.996, 13.874], [-8.83, 5.758, 14.14], [-7.083, 3.42, 14.281], [-5.35, 1.066, 14.599], [-6.161, 5.824, 14.805], [-4.327, 3.705, 15.19], [-2.842, 1.364, 15.511], [-3.418, 6.214, 15.85], [-1.524, 3.916, 16.047], [-7.566, 1.555, 16.475], [-8.278, 6.571, 16.836], [-6.568, 4.204, 17.054], [-4.831, 1.835, 17.373], [-5.563, 6.602, 17.425], [-3.876, 4.25, 17.753], [-2.005, 2.18, 18.029], [-3.081, 6.828, 18.604]]}, "structure_relaxed_in_r2scan": {"lattice_angstrom": [[-2.518, 7.121, 0.0], [-7.553, 0.0, 0.0], [-1.539, -1.509, 31.598]], "species": ["Ga", "Ti", "Ga", "Ti", "Ga", "Ga", "Ga", "Ga", "Ti", "Ti", "Ti", "Ti", "Ga", "C", "C", "C", "C", "C", "C", "C", "C", "C", "C", "C", "C", "C", "C", "C", "C", "C", "C", "C", "C", "C", "C", "C", "C", "C", "C", "C", "C", "C", "C", "C", "C", "C", "C", "C", "C", "C", "C", "C", "C", "C", "C", "C", "C", "C", "C", "C", "C", "C", "C", "C", "C", "C", "C", "C", "C", "C", "C", "C", "C", "C", "C", "C", "C", "C", "C", "C", "C", "C", "C", "C", "C", "C", "C", "C", "C", "C", "C", "C", "C", "C", "C", "C", "C", "C", "C", "C", "C", "C", "C", "C", "C", "C", "C", "C", "C", "C", "C", "C", "C", "C", "C", "C", "C", "C", "C", "C", "C", "C", "C", "C", "C", "C", "C", "C", "C", "C", "C", "C", "C", "C", "C", "C", "C", "C", "C", "C", "C", "C", "C", "C", "C", "C", "C", "C", "C", "C", "C", "C", "C", "C", "C", "C", "C", "C", "C", "C", "C", "C", "C", "C", "C", "C", "C", "C", "C", "C", "C", "C", "C", "C", "C", "C", "C", "C", "C", "C", "C", "Ga", "Ti", "Ti", "Ti", "Ti", "Ga", "Ga", "Ga", "Ga", "Ti", "Ga", "Ti", "Ga", "Ti", "Ga", "Ti", "Ga", "Ga", "Ga", "Ti", "Ga", "Ti", "Ga", "Ti", "Ga", "Ti", "Ga", "Ga", "Ga", "Ti", "Ga", "Ti"], "cartesian_positions_angstrom": [[-7.136, 5.991, -12.774], [-5.402, 3.813, -12.678], [-3.992, 1.346, -11.964], [-4.416, 6.584, -11.983], [-1.247, 2.05, -11.769], [-2.974, 4.088, -11.539], [-9.172, 6.302, -11.253], [-5.229, 3.109, -10.179], [-8.08, 4.106, -10.03], [-6.555, 6.491, -9.873], [-7.345, 1.298, -9.783], [-2.591, 1.857, -9.581], [-3.667, 5.935, -9.557], [-2.492, 3.597, -8.224], [-6.326, 4.461, -8.221], [-5.03, 3.639, -8.211], [-3.753, 4.457, -8.178], [-3.796, 0.818, -8.161], [-2.534, 0.002, -8.147], [-5.05, 0.017, -8.128], [-1.267, 0.895, -8.117], [-6.283, 0.842, -8.125], [-8.794, 4.412, -8.146], [-0.035, 0.022, -8.127], [-7.526, 3.542, -8.134], [-5.034, 2.677, -6.974], [-6.303, 5.349, -6.941], [-3.782, 1.802, -6.951], [-8.801, 5.342, -6.941], [-2.517, 2.672, -6.942], [-6.288, 1.781, -6.926], [-2.518, 6.214, -6.918], [-5.034, 6.21, -6.916], [-7.554, 6.216, -6.929], [-1.264, 1.796, -6.908], [-3.773, 5.335, -6.91], [-7.544, 2.649, -6.924], [-5.039, 3.565, -5.68], [-1.261, 0.894, -5.654], [-3.782, 0.896, -5.669], [-8.811, 4.446, -5.668], [-3.779, 4.448, -5.658], [-5.033, -0.001, -5.663], [-6.296, 4.45, -5.675], [-7.551, 0.002, -5.66], [-6.286, 0.89, -5.658], [-2.522, 0.004, -5.666], [-2.521, 3.567, -5.673], [-7.548, 3.558, -5.664], [-5.038, 2.672, -4.415], [-7.55, 6.232, -4.405], [-2.515, 6.228, -4.404], [-5.04, 6.233, -4.407], [-3.778, 1.788, -4.407], [-3.78, 5.343, -4.402], [-1.257, 1.782, -4.4], [-2.516, 2.671, -4.411], [-8.807, 5.34, -4.409], [-7.55, 2.67, -4.404], [-6.292, 1.779, -4.405], [-6.295, 5.34, -4.409], [-7.553, 3.561, -3.147], [-1.259, 0.89, -3.147], [-5.036, 0.0, -3.147], [-8.812, 4.451, -3.147], [-5.036, 3.561, -3.147], [-6.294, 0.89, -3.147], [-2.518, 0.0, -3.147], [-6.294, 4.451, -3.147], [-2.518, 3.561, -3.147], [-3.777, 0.89, -3.147], [0.0, 0.0, -3.147], [-3.777, 4.451, -3.147], [-6.294, 5.341, -1.888], [-7.553, 2.67, -1.888], [-3.777, 1.78, -1.888], [-7.553, 6.231, -1.888], [-3.777, 5.341, -1.888], [-5.036, 2.67, -1.888], [-1.259, 1.78, -1.888], [-5.036, 6.231, -1.888], [-8.812, 5.341, -1.888], [-2.518, 2.67, -1.888], [-6.294, 1.78, -1.888], [-2.518, 6.231, -1.888], [-2.518, 0.0, -0.629], [-6.294, 4.451, -0.629], [-2.518, 3.561, -0.629], [-3.777, 0.89, -0.629], [-7.553, 0.0, -0.629], [-3.777, 4.451, -0.629], [-7.553, 3.561, -0.629], [-1.259, 0.89, -0.629], [-5.036, 0.0, -0.629], [-8.812, 4.451, -0.629], [-5.036, 3.561, -0.629], [-6.294, 0.89, -0.629], [-1.259, 1.78, 0.629], [-5.036, 6.231, 0.629], [-8.812, 5.341, 0.629], [-2.518, 2.67, 0.629], [-6.294, 1.78, 0.629], [-2.518, 6.231, 0.629], [-6.294, 5.341, 0.629], [-7.553, 2.67, 0.629], [-3.777, 1.78, 0.629], [-7.553, 6.231, 0.629], [-3.777, 5.341, 0.629], [-5.036, 2.67, 0.629], [-7.553, 3.561, 1.888], [-1.259, 0.89, 1.888], [-5.036, 0.0, 1.888], [-8.812, 4.451, 1.888], [-5.036, 3.561, 1.888], [-6.294, 0.89, 1.888], [-2.518, 0.0, 1.888], [-6.294, 4.451, 1.888], [-2.518, 3.561, 1.888], [-3.777, 0.89, 1.888], [0.0, 0.0, 1.888], [-3.777, 4.451, 1.888], [-6.294, 5.341, 3.147], [-7.553, 2.67, 3.147], [-3.777, 1.78, 3.147], [-7.553, 6.231, 3.147], [-3.777, 5.341, 3.147], [-5.036, 2.67, 3.147], [-1.259, 1.78, 3.147], [-5.036, 6.231, 3.147], [-8.812, 5.341, 3.147], [-2.518, 2.67, 3.147], [-6.294, 1.78, 3.147], [-2.518, 6.231, 3.147], [-5.036, 3.56, 4.413], [-8.811, 4.45, 4.401], [-6.294, 0.889, 4.408], [-0.002, -0.001, 4.404], [-5.033, 0.002, 4.408], [-1.26, 0.89, 4.405], [-2.518, -0.0, 4.402], [-6.294, 4.451, 4.409], [-2.518, 3.559, 4.407], [-7.552, 3.561, 4.407], [-3.777, 4.448, 4.41], [-3.776, 0.89, 4.407], [-2.517, 6.226, 5.66], [-2.52, 2.673, 5.665], [-5.035, 2.667, 5.674], [-7.555, 6.23, 5.667], [-1.256, 1.78, 5.666], [-6.29, 5.343, 5.672], [-5.034, 6.232, 5.655], [-8.811, 5.338, 5.658], [-6.298, 1.781, 5.67], [-3.78, 5.34, 5.674], [-3.777, 1.783, 5.669], [-7.555, 2.67, 5.669], [-2.521, 3.578, 6.937], [-2.519, 7.106, 6.917], [-8.81, 4.445, 6.919], [-2.515, 0.01, 6.914], [-6.304, 0.886, 6.934], [-1.256, 0.874, 6.936], [-5.032, 3.563, 6.958], [-6.289, 4.43, 6.938], [-5.037, 0.028, 6.937], [-3.771, 0.877, 6.933], [-7.56, 3.574, 6.93], [-3.778, 4.447, 6.958], [-2.531, 2.638, 8.1], [-1.264, 1.815, 8.124], [-5.027, 2.626, 8.162], [-7.535, 6.199, 8.125], [-6.283, 5.413, 8.138], [-8.791, 5.353, 8.141], [-5.033, 6.229, 8.109], [-6.326, 1.814, 8.179], [-2.503, 6.173, 8.168], [-3.754, 1.771, 8.178], [-7.588, 2.686, 8.203], [-3.794, 5.387, 8.211], [-7.081, 0.322, 9.562], [-7.537, 4.463, 9.627], [-5.892, 6.792, 9.915], [-2.018, 2.321, 10.005], [-5.086, 1.782, 10.025], [-4.228, 4.298, 9.975], [-1.133, 0.176, 11.377], [-1.892, 4.68, 11.419], [-7.344, 2.463, 11.649], [-5.885, 0.001, 11.96], [-6.406, 5.136, 12.073], [-4.863, 2.898, 12.57], [-3.239, 0.603, 12.75], [-3.809, 5.461, 13.125], [-2.23, 3.047, 13.45], [-0.448, 0.927, 13.877], [-8.821, 5.673, 14.123], [-7.054, 3.343, 14.246], [-5.335, 0.961, 14.562], [-6.147, 5.728, 14.809], [-4.285, 3.624, 15.149], [-2.82, 1.284, 15.494], [-3.412, 6.107, 15.829], [-1.514, 3.811, 16.033], [-7.588, 1.457, 16.445], [-8.272, 6.508, 16.806], [-6.546, 4.155, 17.005], [-4.81, 1.754, 17.322], [-5.552, 6.531, 17.412], [-3.875, 4.163, 17.749], [-2.015, 2.087, 18.03], [-3.091, 6.769, 18.596]]}}], "notes_on_the_results": {"notes": ["the search could add or remove atoms at the chemical potentials given, as if from a reservoir, and the interface energy includes what that gained; had the two crystals been their only source, with pure elements left over, the same cells would give 4.04 J/m², or less if those elements reacted in turn"]}, "run_times": ["structure search with the learned potential PET-MAD, 2 runs (213 to 227 atoms): 1,156 to 1,210 s each on 16 vCPUs (AMD EPYC).", "r²SCAN relaxation in our DFT code, 2 runs (213 to 227 atoms): 612 to 621 s each on 16 vCPUs (Intel Xeon).", "r²SCAN single point in our DFT code (227 atoms): 1,210 s on 16 vCPUs (AMD EPYC).", "r²SCAN single point in our DFT code (213 atoms): 119 s on 16 vCPUs (AMD EPYC)."]}